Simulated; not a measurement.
{"formula": "Zr4CoAu", "space_group": "P4/mmm", "property": "magnetic ground state among collinear orders", "method": {"name": "r²SCAN", "program": "dft", "known_error": "On metals of V to Ni other than oxides and halides in our tests, it told rightly whether a magnet has a net moment or is an antiferromagnet in 82 of 96, made strong magnets' net moments 14% too large on average, and gave moments to 13 of 22 that have no magnetic order. Its competing phases and elements may have used any of our builds. Put on one zero, their energies agreed within 0.13 meV per atom in nine of ten, but about one magnetic run in fifty ended in another state."}, "notes": ["The moments are spins alone, and a site's is that within a sphere whose radius is about 0.4 of its atom's shortest bond.", "A label such as Zr1 counts that element's sites, in the structure's order.", "The values with spin–orbit coupling rest on a further run, with no atom moved and the spins started along c. All the others leave it out.", "r²SCAN puts the magnetic metals Cr, Fe and Co too low in energy beside many of their compounds, so one that has been made can seem unstable, most of all where that element is among its competing phases.", "Plain r²SCAN's moments in the antiferromagnetic metals that we tested were about right where the measured ones are large, but 1 to 2 μB too high where those are about 2 μB or less. Plain r²SCAN also gives moments, small or large, to many metals that have no magnetic order."], "caution": "Some of these results are doubtful; see the notes after them.", "structure": {"cell": {"a": 3.235, "c": 11.4}, "sites": [["Zr", "2g", 0, 0, 0.3311], ["Zr", "2h", 0.5, 0.5, 0.142], ["Co", "1a", 0, 0, 0], ["Au", "1d", 0.5, 0.5, 0.5]], "relaxed_in": "r²SCAN", "starting_structure": "a guess, made by putting other elements into a structure that a learned potential had relaxed, and scaling its cell"}, "values": {"magnetic_order": "antiferromagnetic", "kind_of_order_is_decided_in_this_method": false, "net_moment_μB_per_formula_unit": 0.0, "site_moments_μB": {"Zr1": [0.04, -0.04], "Zr2": [0.06, -0.06], "Co": [1.55, -1.55]}, "with_spin_orbit": {"sizes_of_spin_moments_μB": {"Co": 1.54}}, "without_it_on_the_same_k_points": {"sizes_of_spin_moments_μB": {"Co": 1.54}}, "list_of_orders": [{"order": "parallel spins", "energy_meV_per_magnetic_atom": 0}, {"order": "the ground state's order (spins opposed in none of the Co–Co pairs at 3.24 Å, none at 4.58 Å and all at 11.37 Å)", "energy_meV_per_magnetic_atom": 0.9}, {"order": "spins opposed in 1/4 of the Co–Co pairs at 3.24 Å, half at 4.58 Å and none at 11.37 Å", "energy_meV_per_magnetic_atom": 33}, {"order": "spins opposed in half of the Co–Co pairs at 3.24 Å, all at 4.58 Å and none at 11.37 Å", "energy_meV_per_magnetic_atom": 52}, {"order": "spins opposed in all of the Co–Co pairs at 3.24 Å, none at 4.58 Å and none at 11.37 Å", "energy_meV_per_magnetic_atom": 97}]}, "ground_state": {"method": "r²SCAN", "program": "dft", "energy_above_hull_meV_per_atom": 31}, "notes_on_the_results": {"notes": ["By their coarse meshes of k-points, the list's energies can be several meV off.", "The magnetic order is undecided, since the lowest states are too close to rank with confidence. One of them has a net moment of 1.2 μB per formula unit, and the values are for another. Spins are parallel out to 10.23 Å, and opposed in all of the Co–Co pairs at 11.40 Å and in none at 11.67 Å. The spins form alternating (001) layers, 11.4 Å apart.", "This is the lowest state found from nine collinear starts. The list's distances and energies, per Co, are from rougher runs with fewer k-points, on the structure relaxed from parallel spins. With the two compared states relaxed and with the full k-points, this state lies 1.8 meV per Co below parallel spins. The list leaves out further states, from +55 up."]}}